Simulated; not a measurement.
{"formula": "Sr2NiRhIn4", "space_group": "Amm2", "property": "orbital make-up of the electronic states", "method": {"name": "r²SCAN, with Löwdin's projections of the states", "program": "our DFT code", "known_error": "In our tests on 61 crystals, our DFT code and VASP agreed within 0.05 eV on a centre and 1 point on a share nine times in ten, but another choice of orbitals often changes a share by 10 to 60% of itself, and typically moves a centre by 0.1 eV, or by 0.3 for an early metal's d and 0.7 for a metal's p."}, "notes": ["Our DFT code projects the states on free atoms' orbitals, made orthogonal by Löwdin's method, and our own script averages over energy, so counts and shares are approximate.", "A shell's centre is the mean energy of the middle 80% of its filled states, over all its element's atoms, and its marks are the means around their 10% and 90% points. Its count includes its share of the bonds, so a formally empty shell has one too.", "Energies are from the Fermi level, and states are counted down to −12 eV, or −17 for In 5s and In 5p. A shell may have gaps between its marks, so its centre is a mean and needn't be a level. Weight in a distant band can pull a mark far out, and the centre too.", "Densities of states are of both spins, and are converged to about 5%, except beside narrow peaks and in dips. Those at the Fermi level are averaged over about 0.1 eV, so beside a steep edge they take in its tail.", "The rest of the states lies in shells that aren't named, such as most elements' outer s, or in no orbital, as between the atoms. Most metals' empty p shells aren't projected on, so their neighbours' counts and shares take in part of that weight.", "The empty d shell of Sr is projected on for the shares, and not for the counts.", "The d shell of Sr is wide enough to take in part of the neighbours' states, so its weight at the Fermi level can be too high.", "These states are calculated without spin–orbit coupling, which would split In 5p."], "values": {"filled_shells": {"Ni 3d": {"electrons_per_atom": 9.0, "centre_eV": -1.44, "lower_mark_eV": -2.2, "upper_mark_eV": -0.8}, "Rh 4d": {"electrons_per_atom": 8.6, "centre_eV": -1.96, "lower_mark_eV": -3.3, "upper_mark_eV": -0.9}, "In 5s": {"electrons_per_atom": 1.3, "centre_eV": -5.63, "lower_mark_eV": -7.9, "upper_mark_eV": -2.0}, "In 5p": {"electrons_per_atom": 2.4, "centre_eV": -2.48, "lower_mark_eV": -6.1, "upper_mark_eV": -0.4}}, "states_at_the_fermi_level_per_eV_per_atom": 0.47, "mean_states_per_eV_per_atom_in_ranges_from_the_fermi_level": {"−1.5 to 0 eV": 0.94, "−0.3 to 0 eV": 0.52, "0 to 0.3 eV": 0.42, "0 to 1.5 eV": 0.39}, "shares_at_the_fermi_level_percent": {"In 5p": 45, "Sr 4d": 18, "Rh 4d": 14, "Ni 3d": 12, "In 5s": 5, "the rest": 7}, "states_at_the_fermi_level_per_eV_per_atom_of_its_element": {"Sr 4d": 0.33, "Ni 3d": 0.44, "Rh 4d": 0.53, "In 5s": 0.049, "In 5p": 0.42}}, "structure": {"cell": {"a": 7.818, "b": 4.413, "c": 11.043}, "sites": [["Sr", "2a", 0, 0, 0], ["Sr", "2b", 0.5, 0, 0.1099], ["Ni", "2a", 0, 0, 0.2741], ["Rh", "2b", 0.5, 0, 0.8358], ["In", "4c", 0.1904, 0, 0.714], ["In", "4c", 0.3002, 0, 0.3929]], "relaxed_in": "r²SCAN", "starting_structure": "a calculated one from the Open Quantum Materials Database"}, "ground_state": {"method": "r²SCAN", "program": "our DFT code", "energy_above_hull_meV_per_atom": 27, "magnetic_order": "none"}, "notes_on_the_results": {"notes": ["Within 1.5 eV of the Fermi level the density of states, per eV and atom and averaged over about 0.1 eV, is highest (2.41) at the lower end of that range. Within 1.5 eV of the Fermi level it is lowest (0.29) at +1.30 eV."]}, "run_times": {"this_property": ["Our DFT code, r²SCAN single point with density of states, 2 runs (8 atoms, 405 k-points, 2,304-point k-mesh for the density of states): 53 to 62 s each on 16 vCPUs (AMD EPYC).", "Of these, the runs added for the analysis of the shells (methods run: r²SCAN) used 14 vCPU-minutes.", "Of these, the runs added for the analysis of the Fermi level (methods run: r²SCAN) used 17 vCPU-minutes.", "A calculation may also rest on runs that weren't added for it."]}}